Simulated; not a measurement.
{"formula": "Y3Mg3CuAuGa", "space_group": "P-6", "property": "electric field gradients and quadrupole couplings", "method": {"name": "r²SCAN", "program": "dft", "known_error": "These runs use's own PAW data, which differ from the ground state's."}, "notes": ["The gradients are for atoms at rest. Vzz is the tensor's principal value of largest size. A coupling is the size of eQVzz/h, for the isotope's tabulated quadrupole moment Q (Stone, IAEA, INDC(NDS)-0833, 2021).", "Spin–orbit coupling is left out, which can move the gradients at and beside Au. In our tests it moved some heavy elements' by next to nothing, and Bi's in Bi₂Se₃ by over half."], "caution": "Some of these results are doubtful; see the notes after them.", "structure": {"cell": {"a": 7.614, "c": 3.985}, "sites": [["Y", "3j", 0.0059, 0.4142, 0], ["Mg", "3k", -0.0018, 0.758, 0.5], ["Cu", "1a", 0, 0, 0], ["Au", "1d", "1/3", "2/3", 0.5], ["Ga", "1f", "2/3", "1/3", 0.5]], "relaxed_in": "r²SCAN", "starting_structure": "a calculated one from the Open Quantum Materials Database"}, "values": {"sites": {"Y": {"Vzz_1e21_V_per_m2": 4.85, "asymmetry": 0.31}, "Mg": {"Vzz_1e21_V_per_m2": -0.25, "asymmetry": 0.02, "isotope": "25Mg", "quadrupole_coupling_size_MHz": 1.21, "highest_NQR_line_MHz": 0.363}, "Cu": {"Vzz_1e21_V_per_m2": 1.37, "asymmetry": 0.0, "isotope": "63Cu", "quadrupole_coupling_size_MHz": 7.31, "highest_NQR_line_MHz": 3.66}, "Au": {"Vzz_1e21_V_per_m2": 24.4, "asymmetry": 0.0, "Vzz_axis": "along c", "isotope": "197Au", "quadrupole_coupling_size_MHz": 322, "highest_NQR_line_MHz": 161}, "Ga": {"Vzz_1e21_V_per_m2": 2.54, "asymmetry": 0.0, "isotope": "69Ga", "quadrupole_coupling_size_MHz": 10.5, "highest_NQR_line_MHz": 5.26}}}, "ground_state": {"method": "r²SCAN", "program": "dft", "energy_above_hull_meV_per_atom": 13, "magnetic_order": "none"}, "notes_on_the_results": {"notes": ["By Löwdin's projections in the DFT code, Au's d orbitals hold 9.58 electrons, and dxy + dx²−y² − (dxz + dyz)/2 − dz² is +0.02, with z along the axis of Vzz. These counts move charge from anions to cations, so they compare only between sites with like neighbours, and to about 0.03 electron. A positive imbalance makes Vzz more positive, but uneven p orbitals, which aren't counted, often outweigh it.", "The gradient at Au is less sure than the known error says. Those of linear gold(I) were 11 to 38% too small, and those of square-planar gold(III) up to 1.9 mm/s off, most of all where the measured one is near zero.", "At Y, Mg, Cu and Ga, a coarser mesh of k-points may change the gradient by up to a quarter, or by 0.04 × 10²¹ V/m² where it is small."]}, "run_times": {"this_property": ["r²SCAN single point with electric field gradients (9 atoms, 2,541 k-points): 3.2 min on 4 vCPUs (Intel Xeon).", "r²SCAN single point with electric field gradients on a coarser k-mesh as a check (9 atoms, 1,200 k-points): 3.0 min on 4 vCPUs (Intel Xeon).", "r²SCAN single point (9 atoms, 588 k-points): 42 s on 4 vCPUs (AMD EPYC).", "Together these used 28 vCPU-minutes."]}}